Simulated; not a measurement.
{"formula": "C9H8N4", "space_group": "P4_2/n", "property": "band gap", "method": {"name": "HSE06, without phonons or spin–orbit coupling, but for the values that name the coupling", "program": "dft", "known_error": "In our tests on crystals of molecules or rare-gas atoms, HSE06's gap was 2 to 4.6 eV narrower than our G₀W₀'s and 3.8 narrower than one measured band gap, though 0.3 above one edge of absorption."}, "notes": ["HSE06's band edges were sought on its k-mesh, at points where the ground state's bands lie at or near their edges, and where its own levels pointed to a narrower gap. So a place that symmetry doesn't fix is usually taken from those bands, and is only rough.", "Coordinates of k are in the reciprocal axes of the conventional cell."], "structure": {"origin_choice": 2, "cell": {"a": 8.236, "c": 6.561}, "sites": [["C", "2a", 0.25, 0.25, 0.25], ["C", "8g", 0.0343, 0.6973, 0.1255], ["C", "8g", 0.1356, 0.3532, 0.3822], ["H", "8g", 0.0556, 0.2752, 0.4722], ["H", "8g", 0.0609, 0.4311, 0.2855], ["N", "8g", 0.0457, 0.2243, 0.9831]], "relaxed_in": "r²SCAN+rVV10", "starting_structure": "a measured one from the Crystallography Open Database"}, "values": {"band_gap_eV": 7.37, "gap_type": "indirect, but nearly direct", "valence_top_at": "near k = (0.17, 0.25, 0)", "conduction_bottom_at": "Γ", "least_direct_gap_eV": 7.38, "least_direct_gap_at": "Γ", "band_gap_with_spin_orbit_eV": 7.37}, "ground_state": {"method": "r²SCAN+rVV10", "program": "dft", "energy_above_hull_meV_per_atom": 484, "band_gap_eV": 6.15, "magnetic_order": "none"}, "notes_on_the_results": {"notes": ["At their nearest, the two edges' k-points lie 0.23 Å⁻¹ apart.", "Spin–orbit coupling doesn't change the gap in r²SCAN on this structure, and so is taken not to change HSE06's."]}, "run_times": {"this_property": ["HSE06 single point with band energies (42 atoms, 3×3×3 k-mesh, bands at 7 k-points): 22 s on 16 vCPUs (AMD EPYC).", "r²SCAN single point (42 atoms, 24 k-points): 22 s on 4 vCPUs (Intel Xeon).", "r²SCAN single point (42 atoms, 96 k-points): 7 s on 16 vCPUs (AMD EPYC).", "r²SCAN single point with band energies, 2 runs (42 atoms, 24 k-points): 4 s (bands at 20 k-points) and 7 s (bands at 27 k-points) on 16 vCPUs (AMD EPYC).", "r²SCAN+SOC single point with band energies (42 atoms, 24 k-points, with a search for the band edges over many further k-points): 13 s on 16 vCPUs (AMD EPYC).", "Together these used 16 vCPU-minutes.", "Of these, the runs added for a study of the band edges with spin–orbit coupling (methods run: r²SCAN, r²SCAN+SOC) used 9.7 vCPU-minutes.", "A calculation may also rest on runs that weren't added for it."]}}